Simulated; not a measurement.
{"formula": "Mg6CrVO8", "space_group": "P4/mmm", "property": "electric field gradients and quadrupole couplings", "method": {"name": "r²SCAN+U (U = 1 eV on Cr and 1 eV on V)", "program": "dft", "known_error": "In our tests on 74 crystals, none a known magnet or with a U, 83 quadrupole couplings lay typically 10% from the measured ones, but small ones can be far off, and in four salts with nearly degenerate d orbitals Fe's Mössbauer splittings were mostly 1.6 to 3 times too large."}, "notes": ["The gradients are for atoms at rest. Vzz is the tensor's principal value of largest size. A coupling is the size of eQVzz/h, for the isotope's tabulated quadrupole moment Q (Stone, IAEA, INDC(NDS)-0833, 2021). A site's number counts its element's sites in the structure's order.", "The gradients are those of the magnetic state, whose order, uneven filling of the orbitals or slight distortion can give a site a gradient or an asymmetry that the structure's symmetry forbids. Where it makes a site's atoms differ, the largest is given. An NQR line leaves out the hyperfine field of that order, which would split it.", "The remaining notes are on the crystal's structure and ground state.", "r²SCAN+U can choose the wrong magnetic order, or give one to a crystal that really has none."], "caution": "The crystal's structure or ground state is in some doubt; see the notes after the results.", "structure": {"cell": {"a": 4.254, "c": 8.456}, "sites": [["Mg", "1a", 0, 0, 0], ["Mg", "1c", 0.5, 0.5, 0], ["Mg", "4i", 0, 0.5, 0.2488], ["Cr", "1b", 0, 0, 0.5], ["V", "1d", 0.5, 0.5, 0.5], ["O", "2e", 0, 0.5, 0.5], ["O", "2f", 0, 0.5, 0], ["O", "2g", 0, 0, 0.2459], ["O", "2h", 0.5, 0.5, 0.2454]], "relaxed_in": "r²SCAN+U (U = 1 eV on Cr and 1 eV on V)", "starting_structure": "a calculated one from the Materials Project"}, "values": {"sites": {"Mg1": {"Vzz_1e21_V_per_m2": -0.38, "asymmetry": 0.0, "isotope": "25Mg", "quadrupole_coupling_size_MHz": 1.82, "highest_NQR_line_MHz": 0.546}, "Mg2": {"Vzz_1e21_V_per_m2": -0.45, "asymmetry": 0.0, "isotope": "25Mg", "quadrupole_coupling_size_MHz": 2.15, "highest_NQR_line_MHz": 0.645}, "Mg3": {"Vzz_1e21_V_per_m2": -0.15, "asymmetry": 0.11, "isotope": "25Mg", "quadrupole_coupling_size_MHz": 0.727, "highest_NQR_line_MHz": 0.218}, "Cr": {"Vzz_1e21_V_per_m2": 1.59, "asymmetry": 0.0, "isotope": "53Cr", "quadrupole_coupling_size_MHz": 5.77, "highest_NQR_line_MHz": 2.89}, "V": {"Vzz_1e21_V_per_m2": 0.04, "asymmetry": 0.0, "Vzz_axis": "along c (towards a neighbouring O)", "isotope": "51V", "quadrupole_coupling_size_MHz": 0.051, "highest_NQR_line_MHz": 0.011}, "O1": {"Vzz_1e21_V_per_m2": -2.21, "asymmetry": 0.63, "isotope": "17O", "quadrupole_coupling_size_MHz": 1.37, "highest_NQR_line_MHz": 0.385}, "O2": {"Vzz_1e21_V_per_m2": -0.12, "asymmetry": 0.57, "isotope": "17O", "quadrupole_coupling_size_MHz": 0.073, "highest_NQR_line_MHz": 0.021}, "O3": {"Vzz_1e21_V_per_m2": 1.14, "asymmetry": 0.0, "isotope": "17O", "quadrupole_coupling_size_MHz": 0.708, "highest_NQR_line_MHz": 0.212}, "O4": {"Vzz_1e21_V_per_m2": 0.76, "asymmetry": 0.0, "isotope": "17O", "quadrupole_coupling_size_MHz": 0.47, "highest_NQR_line_MHz": 0.141}}}, "ground_state": {"method": "r²SCAN+U", "program": "dft", "energy_above_hull_meV_per_atom": 79, "magnetic_order": "ferrimagnetic", "kind_of_order_is_decided_in_this_method": false}, "notes_on_the_results": {"notes": ["By Löwdin's projections, V's d orbitals hold 3.69 electrons, and dxy + dx²−y² − (dxz + dyz)/2 − dz² is −0.01, with z along the axis of Vzz. These counts move charge from anions to cations, so they compare only between sites with like neighbours, and to about 0.03 electron. A positive imbalance makes Vzz more positive, but uneven p orbitals, which aren't counted, often outweigh it.", "At Mg1, Mg2, Mg3, Cr, O1, O2, O3 and O4, a coarser mesh of k-points may change the gradient by up to a quarter, or by 0.04 × 10²¹ V/m² where it is small.", "The remaining notes are on the crystal's structure and ground state.", "The lowest calculated mixture of competing phases rests on the fitted energy of Cr, with which that metal's compounds are usually off by 0.1 eV for each of its atoms, and seldom by over 0.3. Alloys and other metal-rich compounds of Cr are left out in r²SCAN+U, and one of them might lower the mixture.", "The magnetic order is undecided, since the lowest states are too close to rank with confidence.", "The Cr ions lie on a symmetry axis and, by a rough count from the net moment, may have their d level partly filled, and no run started from a Jahn–Teller distortion that alternates from ion to ion. So r²SCAN+U could have missed a gap that needs such a distortion, or an order of the orbitals or charges.", "The electrons with a U may settle in several states, and this is the lowest that a search found in this cell.", "The crystal comes out as a metal with its U, which suits insulators: a U favours moments, and an order of charges or orbitals that would open a gap can be missed."]}, "run_times": {"this_property": ["r²SCAN+U single point with electric field gradients, 2 runs (16 atoms, spin-polarised): 17 s (576 k-points) and 31 s (1,210 k-points) on 16 vCPUs (AMD EPYC).", "r²SCAN+U single point (16 atoms, 1,352 k-points, spin-polarised): 43 s on 16 vCPUs (AMD EPYC).", "Together these used 24 vCPU-minutes."]}}